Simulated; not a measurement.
{"formula": "GdTaC2", "space_group": "R-3m", "property": "magnetic ground state among collinear orders", "method": {"name": "r²SCAN", "program": "dft", "known_error": "On compounds whose moments are Gd's in our tests, it told rightly whether a magnet has a net moment or is an antiferromagnet in 74 of 88, and gave a net moment to 14 of the 68 antiferromagnets. Its competing phases and elements may have used any of our builds. Put on one zero, their energies agreed within 0.13 meV per atom in nine of ten, but about one magnetic run in fifty ended in another state."}, "notes": ["The moments are spins alone, and a site's is that within a sphere whose radius is about 0.4 of its atom's shortest bond.", "The values with spin–orbit coupling rest on a further run, with no atom moved and the spins started along c. All the others leave it out.", "r²SCAN can choose the wrong magnetic order in a metal."], "caution": "Some of these results are doubtful; see the notes after them.", "values": {"magnetic_order": "antiferromagnetic", "kind_of_order_is_decided_in_this_method": false, "net_moment_μB_per_formula_unit": 0.0, "site_moments_μB": {"Gd": [6.92, -6.92], "C": [0.1, -0.1, 0.07, -0.07]}, "with_spin_orbit": {"sizes_of_spin_moments_μB": {"Gd": 6.89}}, "without_it_on_the_same_k_points": {"sizes_of_spin_moments_μB": {"Gd": 6.92}}, "list_of_orders": [{"order": "the ground state's order (spins opposed in none of the Gd–Gd pairs at 3.31 Å, none at 5.73 Å and half at 5.97 Å)", "energy_meV_per_magnetic_atom": -2.1}, {"order": "spins opposed in none of the Gd–Gd pairs at 3.31 Å, none at 5.73 Å and all at 5.97 Å", "energy_meV_per_magnetic_atom": -0.6}, {"order": "parallel spins", "energy_meV_per_magnetic_atom": 0}, {"order": "spins opposed in 1/3 of the Gd–Gd pairs at 3.31 Å, 2/3 at 5.73 Å and 1/6 at 5.97 Å", "energy_meV_per_magnetic_atom": 6.9}]}, "structure": {"cell": {"a": 3.306, "c": 16.963}, "sites": [["Gd", "3a", 0, 0, 0], ["Ta", "3b", 0, 0, 0.5], ["C", "6c", 0, 0, 0.2378]], "relaxed_in": "r²SCAN", "starting_structure": "a calculated one, made by putting other elements into a structure from the Materials Project or the Crystallography Open Database and relaxing it with the learned potential PET-OMat"}, "ground_state": {"method": "r²SCAN", "program": "dft", "energy_above_hull_meV_per_atom": 0}, "notes_on_the_results": {"notes": ["By their coarse meshes of k-points, the list's energies can be several meV off.", "The magnetic order is undecided, since the lowest states are too close to rank with confidence. One of them has a net moment of 6.9 μB per formula unit, and the values are for another. Spins are parallel out to 5.73 Å, and opposed in half of the Gd–Gd pairs at 5.97 Å and in none at 6.61 Å. The spins form (001) layers 5.7 Å apart, two up and two down.", "This is the lowest state found from eight collinear starts. The list's distances and energies, per Gd, are from rougher runs with fewer k-points, on the structure relaxed from parallel spins. With the full k-points, and relaxed only where that promised a gain, this state lies 3.0 meV per Gd below parallel spins. Relaxing this order promised next to no gain, so its structure is the one to which the parallel start relaxed. The list leaves out further states, from +15.4 up."]}}